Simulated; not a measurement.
{"formula": "PtCrPaO6", "space_group": "P-31c", "property": "magnetic ground state among collinear orders", "method": {"name": "r²SCAN", "program": "dft", "known_error": "On insulators without a U in our tests, it told rightly whether a magnet has a net moment or is an antiferromagnet in 124 of 135, missed measured ordered moments by 0.4 μB on average, and gave an order to 9 of 22 that really have none. Its competing phases and elements may have used any of our builds. Put on one zero, their energies agreed within 0.13 meV per atom in nine of ten, but about one magnetic run in fifty ended in another state."}, "notes": ["The moments are spins alone, and a site's is that within a sphere whose radius is about 0.4 of its atom's shortest bond.", "The values with spin–orbit coupling rest on a further run, with no atom moved and the spins started along c. All the others leave it out.", "Few compounds of Pa have been made, so a missing competing phase is likelier than usual."], "caution": "Some of these results are doubtful; see the notes after them.", "values": {"magnetic_order": "antiferromagnetic", "kind_of_order_is_decided_in_this_method": true, "net_moment_μB_per_formula_unit": 0.0, "site_moments_μB": {"Cr": [2.4, -2.4]}, "with_spin_orbit": {"sizes_of_spin_moments_μB": {"Cr": 2.41}}, "without_it_on_the_same_k_points": {"sizes_of_spin_moments_μB": {"Cr": 2.4}}, "list_of_orders": [{"order": "the ground state's order (spins opposed in all of the Cr–Cr pairs at 4.42 Å and none at 5.24 Å)", "energy_meV_per_magnetic_atom": -3.3}, {"order": "spins opposed in none of the Cr–Cr pairs at 4.42 Å and 2/3 at 5.24 Å", "energy_meV_per_magnetic_atom": -2.8}, {"order": "spins opposed in half of the Cr–Cr pairs at 4.42 Å and 2/3 at 5.24 Å", "energy_meV_per_magnetic_atom": -2.0}, {"order": "spins opposed in half of the Cr–Cr pairs at 4.42 Å and none at 5.24 Å", "energy_meV_per_magnetic_atom": -1.7}, {"order": "parallel spins", "energy_meV_per_magnetic_atom": 0}]}, "structure": {"cell": {"a": 5.242, "c": 8.842}, "sites": [["Pt", "2c", "1/3", "2/3", 0.25], ["Cr", "2b", 0, 0, 0], ["Pa", "2d", "2/3", "1/3", 0.25], ["O", "12i", 0.0212, 0.3337, 0.122]], "relaxed_in": "r²SCAN", "starting_structure": "a calculated one from the Alexandria database"}, "ground_state": {"method": "r²SCAN", "program": "dft", "energy_above_hull_meV_per_atom": 149}, "notes_on_the_results": {"notes": ["By their coarse meshes of k-points, the list's energies can be several meV off.", "Spins are opposed in all of the Cr–Cr pairs at 4.42 Å and in none at 5.24 Å. The spins form alternating (001) layers, 4.4 Å apart.", "This is the lowest state found from eight collinear starts. The list's distances and energies, per Cr, are from rougher runs with fewer k-points, on the structure relaxed from parallel spins. With the full k-points, and relaxed only where that promised a gain, this state lies 3.3 meV per Cr below parallel spins. Relaxing this order promised next to no gain, so its structure is the one to which the parallel start relaxed. The list leaves out further states, from +2.4 up.", "Without a U, the gap in r²SCAN of a compound with moments on an open d shell can be several times too narrow."]}}